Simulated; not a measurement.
{"formula": "CsTiCl5", "space_group": "Imm2", "property": "relaxed structure and formation energy", "method": {"name": "r²SCAN+rVV10", "program": "dft"}, "notes": ["A learned potential took the relaxation's first steps, and DFT finished it. No distortion of lower symmetry was looked for, except any that an order of spins or orbitals brings, so the crystal may be unstable against one.", "The hull is built from a list of measured and predicted phases of these elements, in the same method. Most of those were relaxed by a learned potential and then loosely by DFT, which in a few left the potential's cell as it was.", "In our tests the cohesive energies of 22 transition metals missed by 0.4 eV per atom on average, and a compound carries its elements' errors in proportion.", "A label such as Cl1 counts that element's sites, in the structure's order.", "The formation energy is relative to bcc Cs, ω-Ti (lower in r²SCAN+rVV10 than its usual form) and Cl₂ molecules.", "Our list of phases has no other structure of this formula, so none was compared.", "The gap of a halide in r²SCAN+rVV10 is typically 25 to 35% too narrow, by our tests."], "structure": {"cell": {"a": 7.92, "b": 10.309, "c": 6.309}, "sites": [["Cs", "2a", 0, 0, 0], ["Ti", "2b", 0, 0.5, -0.0098], ["Cl", "2b", 0, 0.5, 0.3445], ["Cl", "4c", 0.2077, 0, 0.4939], ["Cl", "4d", 0, 0.3129, 0.8075]], "relaxed_in": "r²SCAN+rVV10", "before_relaxation": {"source": "a calculated one from the Alexandria database", "space_group": "Imm2", "cell": {"a": 8.193, "b": 10.881, "c": 6.439}, "sites": [["Cs", "2a", 0, 0, 0], ["Ti", "2b", 0, 0.5, 0.0066], ["Cl", "2b", 0, 0.5, 0.3534], ["Cl", "4c", 0.2148, 0, 0.4982], ["Cl", "4d", 0, 0.3167, 0.8402]]}}, "values": {"formation_energy_eV_per_atom": -2.012, "energy_above_hull_meV_per_atom": 103, "cohesive_energy_eV_per_atom": 3.76, "band_gap_eV": 2.81, "gap_is_direct": false, "least_direct_gap_eV": 2.86, "density_g_per_cm3": 2.31, "volume_Å3_per_atom": 36.8, "magnetic_order": "none", "dimensions_of_bonding": 3, "is_polar": true, "nearest_neighbours_Å": {"Ti–Cl": 2.23, "Cs–Cl": 3.45}, "neighbours": {"Cs": "8 Cl (6 at 3.45 to 3.59 and 2 at 4.08 Å) [4 more Cl at 4.81 Å]", "Ti": "5 Cl (1 at 2.23, 2 at 2.25 and 2 at 2.32 Å) [TiCl₅ trigonal bipyramid]", "Cl1": "1 Ti at 2.23 Å and 2 Cs at 4.08 Å", "Cl2": "1 Ti at 2.32 Å and 2 Cs at 3.52 and 3.59 Å", "Cl3": "1 Ti at 2.25 Å and 1 Cs at 3.45 Å"}, "lowest_mixture_of_other_formulas": [{"formula": "Cs2TiCl6", "space_group": "Fm-3m", "share_of_atoms": 0.643, "formation_energy_eV_per_atom": -2.236, "structure_is_from": "the Materials Project"}, {"formula": "TiCl4", "space_group": "C2/c", "share_of_atoms": 0.357, "formation_energy_eV_per_atom": -1.897, "structure_is_by_analogy": true}], "energy_above_that_mixture_meV_per_atom": 103}, "notes_on_the_results": {"notes": ["The TiCl₄ in the mixture lies 12 meV per atom below a measured form, which is in space group P2_1/c (COD 2201249).", "The relaxed crystal is itself among the listed phases, one from Alexandria.", "No moments survive from a start with parallel spins.", "The band gap is indirect, from Γ to the zone-boundary point k = (0.5, 0.5, 0.5). The least direct gap lies at Γ. Here k is in the reciprocal axes of the conventional cell."], "on_the_method": {"known_error": "On compounds with a large volume per atom in our tests, it missed measured formation enthalpies by 0.06 eV per atom and volumes by 1.7% on average. Its competing phases and elements may have used any of our builds. Put on one zero, their energies agreed within 0.13 meV per atom in nine of ten, but about one magnetic run in fifty ended in another state."}}, "run_times": {"relaxation_and_ground_state": ["The learned potential PET-MAD, first guess at the structure, which DFT may not use (7 atoms): 14 s on 4 vCPUs (AMD EPYC).", "r²SCAN+rVV10 single point (7 atoms, 45 k-points, spin-polarised): 11 s on 4 vCPUs (Intel Xeon).", "r²SCAN+rVV10 relaxation (7 atoms, 45 k-points, 7 steps): 12 s on 4 vCPUs (Intel Xeon).", "r²SCAN+rVV10 relaxation (7 atoms, 144 k-points, 2 steps): 8 s on 16 vCPUs (Intel Xeon).", "r²SCAN+rVV10 single point with band energies, 2 runs (7 atoms, 45 k-points): 25 s (bands at 32 k-points) and 37 s (bands at 66 k-points) on 4 vCPUs (Intel Xeon).", "Together these used 8.7 vCPU-minutes."]}}